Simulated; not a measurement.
{"formula": "Mg5AgAu3", "space_group": "P6_3/mcm", "property": "electric field gradients and quadrupole couplings", "method": {"name": "r²SCAN", "program": "dft", "known_error": "In our tests on 74 crystals, 83 quadrupole couplings of various elements lay typically 10% from the measured ones, and within 25% four times in five, though small ones can be far off."}, "notes": ["Spin–orbit coupling is left out, which can move the gradients at and beside Au. In our tests it moved some heavy elements' by next to nothing, and Bi's in Bi₂Se₃ by over half."], "caution": "Some of these results are doubtful; see the notes after them.", "values": {"sites": null}, "structure": {"cell": {"a": 8.105, "c": 5.755}, "sites": [["Mg", "4d", "1/3", "2/3", 0], ["Mg", "6g", 0.3032, 0, 0.25], ["Ag", "2b", 0, 0, 0], ["Au", "6g", 0.6358, 0, 0.25]], "relaxed_in": "r²SCAN", "starting_structure": "a calculated one from the Alexandria database"}, "ground_state": {"method": "r²SCAN", "program": "dft", "energy_above_hull_meV_per_atom": 18, "magnetic_order": "none"}, "notes_on_the_results": {"notes": ["The gradients are for atoms at rest. Vzz is the tensor's principal value of largest size, in 10²¹ V/m², and η its asymmetry. C_Q is the size of eQVzz/h, for ¹⁹⁷Au, which has spin 3/2 and Q = +547 mb (Stone, IAEA, INDC(NDS)-0833, 2021). A site's number counts its element's sites in the structure's order. None is given as a value, since a gradient at Au didn't settle.", "The gradient at Au didn't settle, since its Vzz of about +7.17 changes by 1.92 on a coarser mesh of k-points.", "Vzz at other sites: Mg1 −0.55, Mg2 +0.92, Ag −6.30.", "At another element's site that isn't called unsure, a coarser mesh of k-points may change the gradient by up to a quarter, or by 0.04 × 10²¹ V/m² where it is small."]}, "run_times": {"this_property": ["r²SCAN single point with electric field gradients (18 atoms, 704 k-points, 800 eV cutoff): 38 s on 16 vCPUs (AMD EPYC).", "r²SCAN single point with electric field gradients (18 atoms, 324 k-points, 800 eV cutoff): 62 s on 4 vCPUs (AMD EPYC).", "Together these used 14 vCPU-minutes."]}}